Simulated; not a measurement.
{"subject": "Segregation of Si in place of Al to the Σ3 (111)[1-10] symmetric tilt boundary of RhAl (CsCl type)", "series": ["Guests in place of Al at the Σ3 (111)[1-10] symmetric tilt boundary of RhAl (CsCl type), in which the guest changes", "Si in place of Al at the grain boundaries of RhAl (CsCl type), in which the boundary changes"], "method": "Plane-wave PAW r²SCAN, at a cutoff of 450 eV, with no spin–orbit coupling, zero-point energy or entropy. The periodic cell has 112 sites and one guest for every 0.61 nm² of the boundary, 8.4 Å from its images. Its size is fixed, and its second boundary, whose atoms are held, is 12.4 Å away. The learned potential PET-MAD proposed forms at the boundary from 24 starts. r²SCAN relaxed 2 of those forms, mostly the likeliest to be lowest. The perfect crystal, in a cell of 128 sites, was searched likewise. Throughout, the perfect crystal included, the guest replaces one Al atom. It may prefer another sort of site, which isn't compared here. A guest beside a vacancy wasn't tried, and a large one may lie lower there. Relaxations ran to 0.015 eV/Å, looser than the program's default, on 6 k-points with a Gaussian smearing of 0.25 eV. Each energy is a single point on 39 k-points, at a smearing of 0.15 eV, with a search for lower electronic states, extrapolated to no smearing. In those the program solves a few k-points and interpolates to the rest, which isn't its default, and the search's trials take a coarser mesh. The other cells' meshes are about as dense. The other methods are such single points on r²SCAN's lowest structures, scaled to their own volume of RhAl: PBEsol (360 eV, lengths × 0.9977) and RPBE (360 eV, lengths × 1.0142). Neighbours are an element's atoms up to 1.25 times as far as its nearest. A Bader charge is left out where the program warned that the basins are ill-defined. A segregation energy is a form's energy less that of the guest's lowest form in the perfect crystal, so a negative one means that the boundary binds it. Whether the guest would dissolve or precipitate isn't tested.", "known_errors": "In our tests on 6 cases in conducting compounds, twice the area moved the lowest segregation energy by 0.03 eV on average (3% of the mean size, and at most 0.05 eV), and the change in the work of separation by 0.02 eV on average (2% of the mean size, and at most 0.03 eV). Harder searches on other potentials found a form over 0.05 eV lower, in the bulk or at the boundary, in 1 of 20 random cases, and on the faces in 1 of 20. The wider cells were of NiAl, RuAl and TiN, the searches were in those, ZrN and TaN, and neither had a silicide or an antisite.", "lab_check": "Too few measurements could be compared to pass or fail our segregation energies in conducting compounds. Against the only one, a loosely measured free energy in NiAl, r²SCAN bound the guest too strongly, by 438% of the measured size.", "clean_boundary": {"method": "r²SCAN", "crystal": "CsCl type", "sigma": 3, "disorientation_deg": 60.0, "energy_J_m2": 1.667, "excess_volume_A": 0.4, "work_of_separation_J_m2": 3.26, "roomiest_hole_radius_A": 2.08, "roomiest_hole_radius_in_the_bulk_A": 1.67, "repeat_in_coincidence_cells": 1, "found_by": "A search of 989 trials on interatomic potentials, ranked by the learned PET-MAD, varied the grains' slide, the boundary's number of atoms and its repeat, at the crystal's composition. r²SCAN relaxed the lowest candidates, and this is the lowest of those that ended soundly, or the simplest that ties with it."}, "in_the_perfect_crystal": [{"form": "in place of Al", "r²SCAN": {"site_without_the_guest": {"neighbours": "8 Rh at a mean 2.58 Å and 6 Al at a mean 2.98 Å", "Voronoi_volume_A3": 13.2}, "guest_to_neighbours_A": {"Rh": [2.53, 2.53, 2.53, 2.53, 2.53, 2.53, 2.53, 2.53], "Al": [3.0, 3.0, 3.0, 3.0, 3.0, 3.0]}, "guest_Voronoi_volume_A3": 12.7, "largest_move_of_the_host_A": 0.05, "guest_Bader_charge_e": 0.71}}], "at_the_boundary": [{"form": "in place of Al, 1.2 Å from the plane (the roomiest site)", "such_places_per_nm2": 13.02, "r²SCAN": {"site_without_the_guest": {"neighbours": "4 Al at a mean 2.75 Å and 7 Rh at a mean 2.60 Å", "Voronoi_volume_A3": 13.6}, "guest_to_neighbours_A": {"Rh": [2.41, 2.48, 2.48, 2.48, 2.65, 2.66, 2.66], "Al": [2.42, 2.87, 2.87, 2.87]}, "guest_Voronoi_volume_A3": 12.9, "largest_move_of_the_host_A": 0.07, "segregation_energy_eV": -0.67}}, {"form": "in place of Al, 2.7 Å from the plane (the tightest site)", "such_places_per_nm2": 13.02, "r²SCAN": {"site_without_the_guest": {"neighbours": "8 Rh at a mean 2.61 Å and 6 Al at a mean 2.93 Å", "Voronoi_volume_A3": 13.3}, "guest_to_neighbours_A": {"Rh": [2.48, 2.48, 2.48, 2.6, 2.6, 2.6, 2.63, 2.64], "Al": [2.86, 2.86, 2.86, 3.05, 3.05, 3.05]}, "guest_Voronoi_volume_A3": 12.9, "largest_move_of_the_host_A": 0.07, "segregation_energy_eV": -0.12}}], "lowest_form": {"segregation_energy_eV": {"r²SCAN": -0.67, "PBEsol": -0.61, "RPBE": -0.6}, "agreement": "The methods agree on the sign. In r²SCAN, PBEsol and RPBE the boundary binds the guest. They span 0.07 eV, or 10% of the largest."}, "cohesion": {"method": "The cell is parted at a weak cut, though not the weakest, by 13 Å of vacuum, with a dipole correction, and relaxed. The change in the work of separation is the guest's energy on the faces less that in its lowest form at the boundary (Rice and Wang's measure), so a positive one strengthens it and a negative one embrittles it. This is ideal brittle parting, with no plasticity, and it matters only as far as the guest gathers there. r²SCAN relaxed 3 of the potential's forms on the faces.", "lab_check": "Too few measurements could be compared to pass or fail our changes to cohesion in conducting compounds. r²SCAN had the right sign for 0 of 2 guests that mechanical tests find to strengthen NiAl's boundaries, or for 2 of 2 with the guest left where the cut finds it. No other compound was checked.", "doubts": ["Some of these results are doubtful; see the notes after them."], "with_the_guest_in_its_lowest_form_on_or_just_under_either_face": {"form": "in place of Al, 0.7 Å beneath the outermost plane of a face that ends in Rh, though open to the vacuum", "r²SCAN": {"site_without_the_guest": {"neighbours": "7 Rh at a mean 2.57 Å and 3 Al at a mean 3.00 Å"}, "guest_to_neighbours_A": {"Rh": [2.39, 2.39, 2.39, 2.56, 2.58, 2.58, 2.58], "Al": [2.99, 2.99, 2.99]}, "largest_move_of_the_host_A": 0.14, "guest_Bader_charge_e": 0.83, "change_in_work_function_eV": -0.01, "segregation_energy_eV": -1.29}, "change_in_work_of_separation_eV_per_guest": {"r²SCAN": -0.62, "PBEsol": -0.59, "RPBE": -0.56}, "at_this_coverage": {"r²SCAN": {"J_m2": -0.16, "percent_of_the_clean_work": -5.0}}, "agreement": "The methods agree on the sign. In r²SCAN, PBEsol and RPBE it lowers the work of this parting, which may not be the easiest. They span 0.06 eV, or 10% of the largest."}, "with_the_guest_left_where_that_cut_finds_it": "the same form", "notes_on_the_results": {"doubts": ["So its faces are metastable, and the value of a guest that disturbs them is unsure by up to about 0.3 eV."]}}, "structure": {"about": "The lowest form at the boundary, relaxed in r²SCAN, in Å, from the guest outwards. The boundary is normal to z.", "cell": [[8.425, 0.0, 0.0], [4.212, 7.296, 0.0], [0.0, 0.0, 24.867]], "atoms": "Si 0.00 0.00 0.00; Rh 0.00 0.00 -2.41; Al 0.00 0.00 2.42; Rh 0.00 -2.38 -0.69; Rh -2.06 1.19 -0.69; Rh 2.06 1.19 -0.69; Rh -2.05 -1.18 1.20; Rh 2.05 -1.18 1.20; Rh 0.00 2.38 1.20; Al -2.12 -1.22 -1.50; Al 2.12 -1.22 -1.50; Al 0.00 2.45 -1.49; Rh 0.00 -2.43 3.16; Rh -2.10 1.22 3.16; Rh 2.11 1.22 3.16; Al 0.00 -2.43 -3.25; Al -2.10 1.22 -3.25; Al 2.11 1.22 -3.25; Al 4.21 0.01 0.00; Al 2.12 3.64 0.00; Al -2.10 -1.22 3.93; Al 2.11 -1.22 3.93; Al 0.00 2.43 3.93; Rh -2.10 -1.21 -4.12; Rh 2.10 -1.21 -4.12; Rh 0.00 2.43 -4.12; Rh 4.21 0.01 -2.44; Rh 2.12 3.65 -2.44; Al 2.11 3.65 2.45; Al 4.21 0.01 2.45; Rh 0.00 0.00 4.89; Rh -4.21 -2.43 -0.70; Al 0.00 0.00 -4.98; Rh 4.21 2.44 1.21; Al 4.21 2.43 -1.47; Rh -4.21 -2.43 3.13; Al -4.21 -2.43 -3.25; Al 0.00 -2.43 5.70; Al -2.10 1.22 5.70; Al 2.11 1.22 5.70; Al 4.21 2.43 3.94; Rh 0.00 -2.43 -5.84; Rh -2.10 1.22 -5.84; Rh 2.11 1.22 -5.84; Rh 4.21 2.43 -4.13; Rh -2.11 -3.65 4.90; Rh -4.21 0.00 4.90; Al -2.10 -3.64 -4.99; Al 2.11 -3.64 -4.99; Al 4.21 0.00 -4.99; Rh -2.11 -1.21 6.58; Rh 2.11 -1.21 6.58; Rh 0.00 2.44 6.58; Al -2.10 -1.21 -6.73; Al 2.11 -1.21 -6.73; Al 0.00 2.44 -6.73; Al 6.31 3.64 0.00; Al 0.00 0.00 7.44; Al -4.21 -2.43 5.69; Rh 0.00 0.01 -7.53; Rh -4.21 -2.43 -5.84; Rh 6.31 3.65 -2.44; Al 6.32 3.65 2.45; Rh 4.21 2.43 6.58; Al 4.21 2.44 -6.73; Al -2.10 -3.64 7.44; Al 2.11 -3.64 7.44; Al 4.21 0.00 7.44; Rh -2.10 -3.64 -7.53; Rh 2.11 -3.64 -7.53; Rh 4.21 0.01 -7.53; Rh 0.00 -2.43 8.30; Rh -2.10 1.22 8.30; Rh 2.11 1.22 8.30; Rh -6.32 -3.65 4.90; Al 0.00 -2.43 -8.50; Al -2.10 1.22 -8.50; Al 2.11 1.22 -8.50; Al -2.10 -1.21 9.18; Al 2.11 -1.21 9.18; Al 0.00 2.44 9.18; Rh -2.10 -1.21 -9.27; Rh 2.11 -1.21 -9.27; Rh 0.00 2.44 -9.27; Rh -4.21 -2.43 8.30; Al -4.21 -2.43 -8.50; Rh 0.00 0.01 9.98; Al 0.00 0.01 -9.98; Al 4.21 2.44 9.18; Rh 4.21 2.44 -9.27; Rh -2.10 -3.64 9.98; Rh 2.11 -3.64 9.98; Al -2.10 -3.64 -9.98; Al 2.11 -3.64 -9.98; Rh 4.21 0.01 9.98; Al 4.21 0.01 -9.98; Al 0.00 -2.43 10.95; Al -2.10 1.22 10.95; Al 2.11 1.22 10.95; Rh 0.00 -2.42 -11.21; Rh -2.10 1.22 -11.21; Rh 2.11 1.22 -11.21; Rh -2.10 -1.21 11.73; Rh 2.11 -1.21 11.73; Rh 0.00 2.44 11.73; Al -4.21 -2.43 10.95; Rh -4.21 -2.42 -11.21; Al 0.00 0.01 -12.43; Rh 4.21 2.44 11.73; Al -2.10 -3.64 -12.43; Al 2.11 -3.64 -12.43; Al 4.21 0.01 -12.43"}, "run_times": ["relaxations with the learned potential PET-MAD, which propose the guest's sites, 3 runs (112 to 128 atoms): 46 to 97 s each on 16 vCPUs (AMD EPYC).", "r²SCAN relaxation, 11 runs (112 to 128 atoms): 104 to 344 s each on 8 vCPUs (AMD EPYC, Intel Xeon).", "r²SCAN single point, with a search for lower electronic states, in the DFT code (128 atoms): 32 s on one H100.", "r²SCAN single point, with a search for lower electronic states, in the DFT code, 2 runs (112 to 128 atoms): 351 to 573 s each on 16 vCPUs (AMD EPYC, Intel Xeon).", "PBEsol stresses of the perfect crystal, for its lattice, in the DFT code (2 atoms): 10 s on 16 vCPUs (AMD EPYC).", "PBEsol single point, with a search for lower electronic states, in the DFT code (128 atoms): 189 s on 16 vCPUs (Intel Xeon).", "PBEsol single point, with a search for lower electronic states, in the DFT code (128 atoms): 21 s on one H100.", "RPBE stresses of the perfect crystal, for its lattice, in the DFT code (2 atoms): 8 s on 16 vCPUs (AMD EPYC).", "RPBE single point, with a search for lower electronic states, in the DFT code (128 atoms): 96 s on 16 vCPUs (Intel Xeon).", "RPBE single point, with a search for lower electronic states, in the DFT code (128 atoms): 17 s on one H200.", "r²SCAN single point, with a search for lower electronic states, in the DFT code, 3 runs (112 atoms): 682 to 864 s each on 8 vCPUs (AMD EPYC, Intel Xeon).", "PBEsol single point, with a search for lower electronic states, in the DFT code, 4 runs (112 atoms): 294 to 563 s each on 8 vCPUs (AMD EPYC, Intel Xeon).", "RPBE single point, with a search for lower electronic states, in the DFT code, 4 runs (112 atoms): 276 to 736 s each on 8 vCPUs (AMD EPYC, Intel Xeon).", "r²SCAN single point, with a search for lower electronic states, in the DFT code (112 atoms): 47 s on one H200."]}